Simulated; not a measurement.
{"series": "the reactions of one N vacancy (at N179, a vacancy of N) in a stack of h-BN on monolayer MoS₂, by the reagent", "what_changes": "the reagent", "about": "These values are gathered from the members' own records, and the series may have further members that aren't given here. A pair of members is compared in the methods that have both. The methods disagree on it if two put it in opposite orders, each by more than any stated margin, and it's otherwise too close to tell if one is within that margin. Signs are counted likewise. A percentage is null where the mean size is within the margin. Agreement between methods doesn't show that they're right.", "quantities": [{"quantity": "the barrier from the start, in eV", "methods_and_checks": ["Plane-wave PAW DFT, with waves that fade out about a cutoff of 510 eV and end at 561, the one k-point (¼, ¼, ¼) and 0.01 eV of Gaussian smearing. A learned potential proposed each route, and r²SCAN and HSE06 each relaxed its ends and its elastic band, unless a member's note says otherwise. The other hybrids are single points on HSE06's path, and the other functionals on r²SCAN's. Each member has its own lowest route, so the partner atoms can differ, as well as what the series changes. A route has a start and an end. Each is this route's own local minimum, with the reactants or the products side by side, and their lowest form can lie well under it. In this stack r²SCAN has rVV10 and HSE06 has D3(BJ), and the others have no dispersion. Against 10 measured activation energies of H₂'s reaction with dangling bonds and of the H's loss, with zero-point terms, HSE06 was 0.35 eV off on average (16% of their size). That missed our marks, but beat predicting no change between like cases. The others' mean misses were: HISS 0.36 eV (17%), r²SCAN 0.39 eV (18%). At the Si and Ge of a channel, its barriers counted from H₂ in the gas were on average 0.33 eV too low (21%), and its energies to free an H atom 0.48 eV too high (18%). Some of the measured barriers count from H₂ dissolved in the oxide, which could move that first error by 0.1 eV (6%) either way. Those are all in Si, SiGe, SiC or SiO₂, and no other material's, passivant's or step's energy was checked."], "members": [{"member": "H that leaves", "note": "The step is H in the N vacancy → the vacancy + H on a nearby anion, in a cell of charge +2. In HSE06 the path passes a well of at least 0.43 eV, so it is more than one step, and only one of its tops was climbed. In r²SCAN the path passes a well of at least 0.28 eV, so it is more than one step, and only one of its tops was climbed.", "HSE06": 1.39, "HISS": 1.73, "r²SCAN": 1.38}, {"member": "H₂", "note": "The step is the N vacancy + H₂ → 2 H on its cations, in a cell of charge +1. In HSE06 the program warned that an end may lie above its minimum, which would make the barrier from it too low. In HSE06 and r²SCAN an atom over 5 Å away moves by over 0.4 Å between the ends, so the energies may include a change in the stack itself.", "HSE06": 0.1, "HISS": 0.16, "r²SCAN": 0.14}], "agreement": {"margin": 0.05, "all methods": {"on_each_member's_sign": {"agree": 2, "disagree": 0}, "on_each_pair's_order": {"agree": 1, "disagree": 0}}, "HISS against HSE06": {"on_each_member's_sign": {"agree": 2, "disagree": 0}, "on_each_pair's_order": {"agree": 1, "disagree": 0}, "mean_difference": 0.2, "mean_absolute_difference_as_percent_of_the_mean_size": 26.8, "mean_absolute_difference_in_changes_between_members_as_percent_of_their_mean_size": 21.7}, "r²SCAN against HSE06": {"on_each_member's_sign": {"agree": 2, "disagree": 0}, "on_each_pair's_order": {"agree": 1, "disagree": 0}, "mean_difference": 0.015, "mean_absolute_difference_as_percent_of_the_mean_size": 3.4, "mean_absolute_difference_in_changes_between_members_as_percent_of_their_mean_size": 3.9}}}, {"quantity": "the reverse barrier, in eV", "methods_and_checks": ["Plane-wave PAW DFT, with waves that fade out about a cutoff of 510 eV and end at 561, the one k-point (¼, ¼, ¼) and 0.01 eV of Gaussian smearing. A learned potential proposed each route, and r²SCAN and HSE06 each relaxed its ends and its elastic band, unless a member's note says otherwise. The other hybrids are single points on HSE06's path, and the other functionals on r²SCAN's. Each member has its own lowest route, so the partner atoms can differ, as well as what the series changes. A route has a start and an end. Each is this route's own local minimum, with the reactants or the products side by side, and their lowest form can lie well under it. In this stack r²SCAN has rVV10 and HSE06 has D3(BJ), and the others have no dispersion. Against 10 measured activation energies of H₂'s reaction with dangling bonds and of the H's loss, with zero-point terms, HSE06 was 0.35 eV off on average (16% of their size). That missed our marks, but beat predicting no change between like cases. The others' mean misses were: HISS 0.36 eV (17%), r²SCAN 0.39 eV (18%). At the Si and Ge of a channel, its barriers counted from H₂ in the gas were on average 0.33 eV too low (21%), and its energies to free an H atom 0.48 eV too high (18%). Some of the measured barriers count from H₂ dissolved in the oxide, which could move that first error by 0.1 eV (6%) either way. Those are all in Si, SiGe, SiC or SiO₂, and no other material's, passivant's or step's energy was checked."], "members": [{"member": "H that leaves", "note": "The step is H in the N vacancy → the vacancy + H on a nearby anion, in a cell of charge +2. In HSE06 the path passes a well of at least 0.43 eV, so it is more than one step, and only one of its tops was climbed. In r²SCAN the path passes a well of at least 0.28 eV, so it is more than one step, and only one of its tops was climbed.", "HSE06": 0.74, "HISS": 0.89, "r²SCAN": 0.67}, {"member": "H₂", "note": "The step is the N vacancy + H₂ → 2 H on its cations, in a cell of charge +1. In HSE06 the program warned that an end may lie above its minimum, which would make the barrier from it too low. In HSE06 and r²SCAN an atom over 5 Å away moves by over 0.4 Å between the ends, so the energies may include a change in the stack itself.", "HSE06": 2.04, "HISS": 2.26, "r²SCAN": 2.01}], "agreement": {"margin": 0.05, "all methods": {"on_each_member's_sign": {"agree": 2, "disagree": 0}, "on_each_pair's_order": {"agree": 1, "disagree": 0}}, "HISS against HSE06": {"on_each_member's_sign": {"agree": 2, "disagree": 0}, "on_each_pair's_order": {"agree": 1, "disagree": 0}, "mean_difference": 0.185, "mean_absolute_difference_as_percent_of_the_mean_size": 13.3, "mean_absolute_difference_in_changes_between_members_as_percent_of_their_mean_size": 5.4}, "r²SCAN against HSE06": {"on_each_member's_sign": {"agree": 2, "disagree": 0}, "on_each_pair's_order": {"agree": 1, "disagree": 0}, "mean_difference": -0.05, "mean_absolute_difference_as_percent_of_the_mean_size": 3.6, "mean_absolute_difference_in_changes_between_members_as_percent_of_their_mean_size": 3.1}}}, {"quantity": "the reaction energy, in eV", "methods_and_checks": ["Plane-wave PAW DFT, with waves that fade out about a cutoff of 510 eV and end at 561, the one k-point (¼, ¼, ¼) and 0.01 eV of Gaussian smearing. A learned potential proposed each route, and r²SCAN and HSE06 each relaxed its ends and its elastic band, unless a member's note says otherwise. The other hybrids are single points on HSE06's path, and the other functionals on r²SCAN's. Each member has its own lowest route, so the partner atoms can differ, as well as what the series changes. A route has a start and an end. Each is this route's own local minimum, with the reactants or the products side by side, and their lowest form can lie well under it. In this stack r²SCAN has rVV10 and HSE06 has D3(BJ), and the others have no dispersion. Against 10 measured activation energies of H₂'s reaction with dangling bonds and of the H's loss, with zero-point terms, HSE06 was 0.35 eV off on average (16% of their size). That missed our marks, but beat predicting no change between like cases. The others' mean misses were: HISS 0.36 eV (17%), r²SCAN 0.39 eV (18%). At the Si and Ge of a channel, its barriers counted from H₂ in the gas were on average 0.33 eV too low (21%), and its energies to free an H atom 0.48 eV too high (18%). Some of the measured barriers count from H₂ dissolved in the oxide, which could move that first error by 0.1 eV (6%) either way. Those are all in Si, SiGe, SiC or SiO₂, and no other material's, passivant's or step's energy was checked."], "members": [{"member": "H that leaves", "note": "The step is H in the N vacancy → the vacancy + H on a nearby anion, in a cell of charge +2. In HSE06 the path passes a well of at least 0.43 eV, so it is more than one step, and only one of its tops was climbed. In r²SCAN the path passes a well of at least 0.28 eV, so it is more than one step, and only one of its tops was climbed.", "HSE06": 0.64, "HISS": 0.84, "r²SCAN": 0.71}, {"member": "H₂", "note": "The step is the N vacancy + H₂ → 2 H on its cations, in a cell of charge +1. In HSE06 the program warned that an end may lie above its minimum, which would make the barrier from it too low. In HSE06 and r²SCAN an atom over 5 Å away moves by over 0.4 Å between the ends, so the energies may include a change in the stack itself.", "HSE06": -1.94, "HISS": -2.1, "r²SCAN": -1.88}], "agreement": {"margin": 0.05, "all methods": {"on_each_member's_sign": {"agree": 2, "disagree": 0}, "on_each_pair's_order": {"agree": 1, "disagree": 0}}, "HISS against HSE06": {"on_each_member's_sign": {"agree": 2, "disagree": 0}, "on_each_pair's_order": {"agree": 1, "disagree": 0}, "mean_difference": 0.02, "mean_absolute_difference_as_percent_of_the_mean_size": 14.0, "mean_absolute_difference_in_changes_between_members_as_percent_of_their_mean_size": 14.0}, "r²SCAN against HSE06": {"on_each_member's_sign": {"agree": 2, "disagree": 0}, "on_each_pair's_order": {"agree": 1, "disagree": 0}, "mean_difference": 0.065, "mean_absolute_difference_as_percent_of_the_mean_size": 5.0, "mean_absolute_difference_in_changes_between_members_as_percent_of_their_mean_size": 0.4}}}]}